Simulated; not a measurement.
{"material": "amorphous SiO₂/largely crystalline HfO₂ with an oxide layer of 75% Zr and 25% Sr", "family": "dipole layers between amorphous silica and largely crystalline hafnia", "design": {"dopant": "Sr", "codopant": "Zr", "share": 75}, "added_cations_1e14_per_cm2": {"Sr": 1.81, "Zr": 5.44}, "method": "Learned potentials made this structure. NEP89 quenched the two films, and PET-MAD relaxed them, and then, with every mass set to 25 u, melted the middle of the stack at 5000 K, held it at 3200 K for 4.5 ps, cooled it to 1400 K in 9 ps and then to 100 K, and relaxed it. r²SCAN at 500 eV (PAW, Γ point, dipole correction) then relaxed it for up to 12 steps, towards 0.12 eV/Å. Atoms tagged 0 stayed where the potentials put them, and those tagged 2 moved as one body. The undoped stacks' and crystalline oxides' values were calculated beforehand in the DFT code, with the same PAW files. A threshold shift is the vacuum step of a blank, which is the same stack with a layer of HfO₂, less this stack's.", "check_against_measurements": "This method missed its check: for six elements, differences between mean shifts were 0.32 V off, where 0.25 was allowed and predicting no change gives 0.44. That supports a large change's direction, and not its size. The other quantities are unchecked. Measured with Sr alone, in other stacks: the most negative of five caps of unknown dose (Kirsch et al., Applied Physics Letters, 2008), whose shifts were 0.25 to 0.6 V in size (Sivasubramani et al., VLSI Symposium 2007). No measured shift was compared for Zr.", "limits": "There is no silicon channel, gate metal or fixed charge, and the layer was put at the interface by hand. The potentials have no explicit long-range electrostatics. PET-MAD's energies favour large dipoles more than r²SCAN's do, so it probably exaggerates differences between layers. The slab's free faces can set its gap. The melt's height is fixed by an assumed volume for each oxide, which the added thickness mostly repeats.", "note": "This is one small glass. Its step scatters from glass to glass by 0.6 to 1.2 V, depending on the layer, so only the mean of many is a prediction. A state's shares are as the DFT code divides it among the atoms, and another division would give other shares.", "zero_of_the_shifts": "The blank only adds HfO₂ to HfO₂, which should shift nothing, yet its vacuum step lies 0.26 ± 0.05 V from that of the stack with no layer, for an unknown cause. So the zero of these shifts is unsure by about that much, and those from the blank were mostly more negative than the measured ones.", "threshold_shift_of_all_cells_V": {"mean": -0.429, "standard_error": 0.064, "cells": 127, "mean_from_the_stack_with_no_layer": -0.161}, "r2SCAN": {"vacuum_step_hafnia_less_silica_eV": -1.209, "slab_gap_eV": 4.172, "highest_filled_state_shares": {"O": 0.95, "Si": 0.0, "Hf": 0.03, "Zr": 0.01, "Sr": 0.01}, "lowest_empty_state_shares": {"O": 0.41, "Si": 0.0, "Hf": 0.46, "Zr": 0.13, "Sr": 0.01}, "threshold_shift_V": -0.067, "largest_force_left_eV_per_angstrom": 0.082, "dopants": {"Sr": {"effective_coordination_number": 5.86, "oxygen_bond_angstrom": 2.619, "share_of_its_oxygens_on_Si": 0.23, "share_of_its_oxygens_on_Hf": 0.77}, "Zr": {"effective_coordination_number": 5.07, "oxygen_bond_angstrom": 2.069, "share_of_its_oxygens_on_Si": 0.36, "share_of_its_oxygens_on_Hf": 0.52}}, "Si_O_Si_bridges": 42, "oxygens_on_one_Si": 12, "O_O_bonds": 0}, "structure_from_the_learned_potentials": {"cell_angstrom": [10.5, 10.5, 29.0], "elements": "O O O O O O Si O Si Si Si O O O O O Si Si Si O O O O O O Si Si Si O O O Si O O O O Si O O O O Si O O O O Si Si O O Si Si O O Si O O O O O Si Si Si Si O O O Si O O O Si O O Hf O O Hf Hf Hf O O O Hf O O O O Hf O O O Hf O O Hf O O O O Hf O Hf O O Hf O O O O O O Hf Hf Hf O Hf Hf O O O Hf Hf O Hf O O O Hf O Hf O O O O O O O O Hf Hf O O Hf Zr O Zr Zr Zr Sr O O O O O O O Sr Zr O O Zr O O O O", "tags": "0100011001001011101011011001110111101000011011110111000011000001101010102222111211211221221221212221112212222111221111111222111212112121212222111111111111111111111111", "positions_angstrom": [[2.609, 7.785, 8.167], [6.628, 4.041, 12.465], [5.663, 5.964, 8.384], [4.306, 8.141, 6.218], [8.296, 1.01, 6.055], [8.108, 0.322, 12.643], [9.267, 9.947, 16.6], [8.242, 5.737, 7.379], [5.286, 4.387, 8.317], [10.412, 5.867, 10.922], [10.488, 8.053, 6.332], [6.395, 3.799, 7.308], [2.085, 3.218, 12.666], [2.153, 3.563, 5.598], [6.918, 1.973, 11.048], [1.126, 9.703, 9.509], [2.336, 4.49, 11.709], [8.825, 5.439, 5.892], [1.22, 8.123, 9.028], [3.838, 4.085, 7.655], [0.076, 10.439, 13.182], [3.685, 5.354, 11.884], [0.274, 1.742, 5.888], [2.841, 0.229, 12.051], [4.622, 6.091, 14.214], [6.728, 1.001, 6.385], [0.624, 3.317, 6.133], [6.878, 0.43, 11.568], [7.597, 7.009, 9.691], [9.792, 0.733, 10.776], [6.477, 1.127, 8.013], [5.688, 0.246, 9.126], [0.959, 5.408, 12.123], [6.776, 10.106, 10.173], [4.5, 0.901, 10.009], [6.797, 8.0, 7.403], [0.918, 3.599, 9.281], [1.538, 8.068, 5.814], [9.853, 0.628, 8.083], [2.889, 5.972, 6.143], [6.051, 10.086, 5.961], [4.543, 6.535, 12.645], [1.054, 1.991, 9.519], [4.785, 4.361, 5.239], [5.515, 3.849, 9.846], [2.221, 4.172, 10.096], [4.172, 0.96, 11.61], [0.228, 0.596, 9.454], [9.567, 6.902, 5.594], [10.249, 4.564, 9.934], [9.649, 0.978, 12.377], [7.529, 7.006, 11.312], [9.976, 4.324, 5.563], [4.895, 9.647, 8.283], [7.15, 6.618, 8.196], [6.222, 2.207, 5.402], [3.68, 7.927, 12.534], [0.768, 7.127, 10.252], [7.487, 4.775, 5.129], [0.604, 3.731, 7.687], [3.409, 4.463, 6.121], [5.507, 8.925, 6.964], [6.265, 3.812, 5.688], [5.861, 3.204, 11.303], [6.037, 6.617, 11.894], [0.049, 7.833, 7.984], [4.492, 2.538, 11.925], [2.859, 7.511, 6.583], [8.94, 6.124, 11.587], [9.984, 9.557, 5.983], [7.03, 4.698, 15.602], [9.77, 0.587, 6.476], [8.924, 3.647, 21.857], [1.931, 8.898, 21.863], [7.175, 10.312, 22.342], [3.675, 1.252, 23.871], [0.21, 4.716, 20.185], [7.721, 0.954, 18.664], [0.445, 5.934, 18.138], [5.426, 2.399, 23.445], [9.674, 4.528, 14.388], [10.19, 6.606, 16.448], [3.68, 8.943, 23.822], [5.834, 3.316, 16.595], [0.777, 2.208, 15.825], [1.928, 6.176, 22.054], [7.177, 6.503, 23.866], [0.648, 7.452, 19.557], [7.176, 5.062, 22.34], [1.927, 3.648, 21.859], [2.818, 10.01, 14.78], [5.429, 3.645, 21.858], [3.676, 10.311, 22.345], [5.608, 0.067, 18.27], [8.926, 8.896, 21.86], [2.215, 8.845, 16.333], [0.178, 6.503, 23.868], [5.425, 0.925, 22.056], [7.177, 1.253, 23.866], [6.897, 5.021, 20.104], [5.467, 9.105, 19.693], [9.101, 2.191, 19.39], [8.925, 2.4, 23.442], [3.678, 3.694, 23.816], [3.92, 7.664, 19.697], [1.929, 7.647, 23.446], [1.927, 0.926, 22.055], [0.176, 1.254, 23.869], [3.678, 6.501, 23.867], [9.521, 4.208, 17.762], [6.662, 2.245, 15.03], [3.554, 5.085, 20.209], [0.176, 10.313, 22.344], [3.677, 5.062, 22.34], [9.317, 8.392, 19.787], [1.778, 4.946, 15.028], [5.159, 5.902, 19.291], [3.488, 6.247, 15.862], [6.332, 7.52, 18.875], [9.102, 1.026, 17.073], [0.222, 9.808, 20.199], [5.427, 7.648, 23.442], [1.927, 2.399, 23.444], [0.176, 8.944, 23.82], [3.684, 1.081, 18.402], [2.5, 9.839, 18.059], [3.959, 2.577, 19.554], [8.926, 0.923, 22.054], [2.157, 8.767, 19.758], [5.425, 8.897, 21.857], [2.26, 3.564, 19.775], [7.318, 10.076, 20.2], [5.427, 6.174, 22.052], [6.821, 2.656, 18.121], [7.174, 8.945, 23.816], [8.672, 9.321, 18.043], [7.177, 3.696, 23.818], [1.622, 1.796, 18.8], [0.174, 3.695, 23.815], [0.176, 5.063, 22.341], [8.927, 7.648, 23.445], [8.927, 6.175, 22.054], [8.988, 6.49, 18.978], [0.143, 2.5, 17.641], [8.755, 4.262, 19.635], [0.242, 9.461, 16.255], [0.189, 6.38, 14.538], [7.761, 3.668, 14.074], [9.021, 8.861, 13.551], [5.282, 0.005, 15.146], [2.042, 7.466, 14.794], [8.737, 7.136, 14.404], [0.322, 7.986, 13.134], [4.333, 1.929, 16.668], [5.477, 0.208, 12.414], [7.851, 8.422, 12.002], [4.188, 8.078, 16.226], [7.739, 6.857, 16.646], [2.14, 9.108, 13.148], [1.573, 4.216, 17.996], [4.852, 5.177, 17.372], [0.823, 3.328, 14.228], [2.139, 6.97, 17.406], [9.584, 2.436, 13.05], [3.712, 10.228, 20.22], [8.196, 9.61, 15.425]]}, "structure_after_r2SCAN": {"cell_angstrom": [10.5, 10.5, 29.0], "elements": "O O O O O O Si O Si Si Si O O O O O Si Si Si O O O O O O Si Si Si O O O Si O O O O Si O O O O Si O O O O Si Si O O Si Si O O Si O O O O O Si Si Si Si O O O Si O O O Si O O Hf O O Hf Hf Hf O O O Hf O O O O Hf O O O Hf O O Hf O O O O Hf O Hf O O Hf O O O O O O Hf Hf Hf O Hf Hf O O O Hf Hf O Hf O O O Hf O Hf O O O O O O O O Hf Hf O O Hf Zr O Zr Zr Zr Sr O O O O O O O Sr Zr O O Zr O O O O", "tags": "0100011001001011101011011001110111101000011011110111000011000001101010102222111211211221221221212221112212222111221111111222111212112121212222111111111111111111111111", "positions_angstrom": [[2.609, 7.785, 8.167], [6.908, 4.112, 12.302], [5.663, 5.964, 8.384], [4.306, 8.141, 6.218], [8.296, 1.01, 6.055], [8.285, 0.343, 12.58], [9.701, 10.024, 16.367], [8.242, 5.737, 7.379], [5.286, 4.387, 8.317], [10.544, 5.814, 10.888], [10.488, 8.053, 6.332], [6.395, 3.799, 7.308], [2.32, 3.208, 12.454], [2.153, 3.563, 5.598], [7.104, 1.97, 10.962], [1.154, 9.691, 9.488], [2.526, 4.516, 11.55], [8.825, 5.439, 5.892], [1.233, 8.116, 9.01], [3.838, 4.085, 7.655], [0.269, 10.501, 13.082], [3.864, 5.389, 11.696], [0.274, 1.742, 5.888], [3.007, 0.305, 11.982], [4.874, 6.086, 14.007], [6.728, 1.001, 6.385], [0.624, 3.317, 6.133], [7.056, 0.436, 11.496], [7.747, 6.99, 9.628], [9.881, 0.799, 10.711], [6.477, 1.127, 8.013], [5.737, 0.222, 9.12], [1.156, 5.404, 12.053], [6.867, 10.083, 10.124], [4.624, 0.961, 10.011], [6.797, 8.0, 7.403], [1.01, 3.561, 9.244], [1.538, 8.068, 5.814], [9.853, 0.628, 8.083], [2.889, 5.972, 6.143], [6.051, 10.086, 5.961], [4.74, 6.552, 12.461], [1.199, 1.954, 9.429], [4.785, 4.361, 5.239], [5.587, 3.825, 9.816], [2.338, 4.206, 9.952], [4.364, 1.024, 11.617], [0.302, 0.601, 9.401], [9.567, 6.902, 5.594], [10.348, 4.466, 9.979], [9.811, 1.03, 12.312], [7.721, 7.01, 11.24], [9.976, 4.324, 5.563], [4.895, 9.647, 8.283], [7.15, 6.618, 8.196], [6.222, 2.207, 5.402], [3.908, 7.95, 12.316], [0.843, 7.074, 10.197], [7.487, 4.775, 5.129], [0.604, 3.731, 7.687], [3.409, 4.463, 6.121], [5.507, 8.925, 6.964], [6.265, 3.812, 5.688], [6.077, 3.22, 11.245], [6.228, 6.644, 11.765], [0.049, 7.833, 7.984], [4.757, 2.568, 11.976], [2.859, 7.511, 6.583], [9.088, 6.087, 11.556], [9.984, 9.557, 5.983], [7.391, 4.795, 15.418], [9.77, 0.587, 6.476], [9.448, 3.743, 21.598], [2.455, 8.994, 21.605], [7.699, 10.407, 22.084], [4.199, 1.348, 23.612], [0.73, 4.788, 19.934], [8.198, 1.054, 18.406], [0.922, 6.022, 17.943], [5.95, 2.494, 23.186], [10.026, 4.588, 14.292], [10.642, 6.718, 16.277], [4.204, 9.039, 23.564], [6.235, 3.396, 16.397], [1.226, 2.242, 15.643], [2.452, 6.272, 21.796], [7.701, 6.598, 23.608], [1.128, 7.524, 19.386], [7.7, 5.157, 22.082], [2.451, 3.744, 21.601], [3.237, 10.054, 14.602], [5.953, 3.741, 21.599], [4.2, 10.406, 22.087], [6.103, 0.141, 17.996], [9.45, 8.992, 21.602], [2.628, 8.928, 16.134], [0.702, 6.598, 23.61], [5.949, 1.02, 21.798], [7.701, 1.349, 23.608], [7.399, 5.112, 19.848], [5.984, 9.198, 19.432], [9.578, 2.284, 19.131], [9.449, 2.495, 23.183], [4.202, 3.789, 23.558], [4.44, 7.746, 19.473], [2.453, 7.743, 23.188], [2.451, 1.021, 21.797], [0.7, 1.349, 23.61], [4.202, 6.596, 23.608], [10.016, 4.303, 17.53], [7.068, 2.33, 14.849], [4.058, 5.177, 19.964], [0.7, 10.408, 22.086], [4.201, 5.157, 22.082], [9.822, 8.499, 19.562], [2.14, 4.986, 14.832], [5.656, 6.002, 19.068], [3.877, 6.301, 15.709], [6.837, 7.61, 18.622], [9.56, 1.109, 16.822], [0.733, 9.902, 19.937], [5.951, 7.744, 23.184], [2.451, 2.494, 23.186], [0.7, 9.04, 23.561], [4.142, 1.156, 18.198], [2.948, 9.926, 17.837], [4.463, 2.666, 19.315], [9.45, 1.018, 21.796], [2.666, 8.804, 19.509], [5.949, 8.992, 21.599], [2.768, 3.662, 19.525], [7.82, 10.174, 19.948], [5.951, 6.269, 21.793], [7.285, 2.748, 17.875], [7.698, 9.04, 23.558], [9.166, 9.397, 17.817], [7.701, 3.791, 23.56], [2.115, 1.891, 18.586], [0.698, 3.791, 23.557], [0.7, 5.159, 22.083], [9.451, 7.744, 23.187], [9.451, 6.271, 21.796], [9.476, 6.565, 18.78], [0.615, 2.581, 17.448], [9.251, 4.363, 19.398], [0.661, 9.536, 15.98], [0.563, 6.438, 14.363], [8.11, 3.771, 13.884], [9.318, 8.88, 13.392], [5.724, 0.068, 15.03], [2.399, 7.524, 14.631], [9.09, 7.156, 14.25], [0.634, 8.029, 12.947], [4.75, 1.992, 16.459], [5.668, 0.223, 12.37], [8.092, 8.434, 11.88], [4.605, 8.114, 16.001], [8.199, 6.886, 16.498], [2.441, 9.135, 13.012], [2.072, 4.309, 17.753], [5.279, 5.259, 17.185], [1.149, 3.384, 14.075], [2.591, 7.084, 17.265], [9.799, 2.498, 12.952], [4.226, 10.309, 19.96], [8.573, 9.666, 15.252]]}, "run_times": ["melt and quench of 2 cells with the learned potential PET-MAD, 64 runs (166 atoms): 2,000 to 5,212 s each on 4 vCPUs (AMD EPYC, Intel Xeon).", "r²SCAN relaxation, 128 runs (166 atoms): 101 to 847 s each on 16 vCPUs (AMD EPYC, Intel Xeon).", "HSE06 single point, 4 runs (166 atoms): 490 to 643 s each on 16 vCPUs (AMD EPYC)."]}